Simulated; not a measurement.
{"formula": "Ba2Pt5Au5", "space_group": "Pmmm", "property": "optical response and colour of a metal", "method": {"name": "r²SCAN", "program": "dft", "known_error": "In our tests on 21 metals, its reflectance near 633 nm missed the measured one by 4 percentage points in the median, but by 19 to 28 in copper, TiN and AuAl₂, and in an earlier test by 38 in VN."}, "notes": ["The spectrum is that of independent particles, without local fields or spin–orbit coupling. The free electrons' damping isn't calculated, but taken as 0.1 eV. The transitions between bands are smeared by 0.1 eV, and their lifetimes, which would smooth peaks and dips, are left out.", "A reflectance is a flat surface's at normal incidence, and the colour is that of its mirror reflection in daylight. They and ε are means over polarisations. The film is free-standing and has that mean ε, and the sunlight is AM1.5G. The sphere is far smaller than the wavelength, and a value for a range is a mean over photon energy.", "r²SCAN puts the filled d bands of Au too high, so any transitions from them begin too low, in a true metal by some tenths of an eV.", "The lowest plasmon is taken as the first energy at which ε₁ rises through zero with an ε₂ under 2, or under 5 if that zero is sharp. The strongest peak of energy loss can lie far higher. Over 8 eV ε₁ often grazes zero, so the plasmon can be many eV wide, and another zero could have counted. Its energy hasn't been tested against measurement."], "structure": {"cell": {"a": 4.479, "b": 5.621, "c": 9.823}, "sites": [["Ba", "1a", 0, 0, 0], ["Ba", "1g", 0, 0.5, 0.5], ["Pt", "1d", 0.5, 0, 0.5], ["Pt", "4v", 0.5, 0.2503, 0.2539], ["Au", "1f", 0.5, 0.5, 0], ["Au", "2q", 0, 0, 0.333], ["Au", "2r", 0, 0.5, 0.1743]], "relaxed_in": "r²SCAN", "starting_structure": "a calculated one from the Alexandria database"}, "values": {"unscreened_plasma_energy_of_free_electrons_eV": 3.94, "least_unscreened_plasma_energy_over_polarisations_eV": 3.24, "polarisation_of_plasmon_and_onset": "along a", "lowest_plasmon_eV": 23.87, "interband_onset_eV": null, "reflectance_percent": {"450 nm": 52, "550 nm": 55, "633 nm": 57, "650 nm": 57}, "permittivity_at_633_nm": {"ε1": -1.3, "ε2": 22}, "interband_ε2": {"0.5 eV": 21, "0.75 eV": 15, "1 eV": 17, "1.25 eV": 27, "1.5 eV": 28, "2 eV": 22, "3 eV": 12, "5 eV": 5.5}, "plasmonic_quality_−ε1/ε2_at_633_nm": 0.06, "colour_CIELAB": {"L*": 79, "a*": 0, "b*": 3, "C*": 3}, "sunlight_absorbed_by_an_opaque_piece_percent": 45, "daylight_through_a_10_nm_film_percent": 24, "width_of_hyperbolic_range_eV": 0.0, "absorption_of_a_small_sphere_in_water_um2_per_um3": {"400 to 700 nm": 16, "700 to 1350 nm": 4.2}, "mean_interband_ε2_from_800_to_2500_nm": 21}, "ground_state": {"method": "r²SCAN", "program": "dft", "energy_above_hull_meV_per_atom": 0, "magnetic_order": "none"}, "notes_on_the_results": {"notes": ["The free electrons' plasma energy is 3.94 eV (4.8 along a, 3.6 along b and 3.2 along c). The plasmon is given for light polarised along a, where the crystal conducts best. That polarisation's ε₁ first rises through zero at 0.84 eV, but with an ε₂ of 24 that is too damped to count as a plasmon. The lowest zero that is sharp, or has little loss, is the plasmon at 23.87 eV.", "Up to 8 eV, the mean ε₂ of the transitions between bands has a local peak of 29 at 1.4 eV. For light polarised along a, the ε₂ of the transitions between bands is already over 1 at 0.3 eV, the lowest energy that is looked at, so no onset is given. A clear window, in which it stays under 1 just above the plasmon, is looked for only where the plasmon lies under 5 eV.", "At 633 nm, by axis, ε is −6.6 + 28i along a, −3.1 + 19i along b and 5.7 + 20i along c. Depending on the polarisation, it reflects 64% along a, 56% along b and 50% along c, a contrast of 13 points by the unrounded values.", "The absorption of a small sphere of it in water has no strong, clear peak between 0.5 and 5 eV, but rises to 65 μm² per μm³ by 5 eV. The sphere's plasmon needs ε₁ near −3.5 and a small ε₂.", "From 1.46 eV to 3.02 eV, ε₁ is negative for one polarisation and positive for another, and that is the widest of several such stretches. But to count as hyperbolic it has to be larger in size than ε₂ in both, and no such range is 0.05 eV wide. Within that stretch it comes nearest at 2.00 eV, where ε is −7.5 + 27i along a, −2.8 + 18i along b and 5.6 + 20i along c."]}, "run_times": {"this_property": ["r²SCAN single point with independent-particle optics (12 atoms, 252 k-points, 126-point k-mesh for the optics, 210 bands, k·p interpolation between the k-points): 2.3 min on 4 vCPUs (AMD EPYC)."]}}